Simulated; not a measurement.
{"material": "Au₇In₃ with Ag on 4 of 42 Au sites and Bi on 4 of 18 In sites", "family": "alloyed compounds of solder joints and wire bonds", "design": {"compound": "Au7In3", "pad_additive": "Ag", "pad_percent": 10, "solder_additive": "Bi", "solder_percent": 20}, "formula": "Au19Ag2In7Bi2", "started_from": "a measured structure of the plain compound (Journal of the Less Common Metals, 1975; Crystallography Open Database 1510587)", "space_group_of_that_start": "P-3", "method": "r²SCAN, at 0 K, with the cell and atoms relaxed and without spin–orbit coupling", "check_against_measurements": {"summary": "For plain compounds the change of volume passed its check against diffraction, where differences between two missed by 1.6 percentage points (root mean square, 106 crystals), or 2.1 for those of Fe and Co (19). So did an additive's effect on it in alloys without Fe or Co, missing by 0.8 in 10 series. The heat was compared with calorimetry on 52 crystals, and on 11 additions, whose effects it missed by 3.7 kJ for each mole of atoms, against a bar of 2.5, and the energy above rivals is unchecked.", "properties": {"change of volume": {"bar": "missed, with an error in an additive's effect of 1.01 percentage points in alloys with Fe or Co, the only ones that missed, against a bar of 1 and 1.7 for predicting no change", "least_change_taken_as_resolved": "2.2 percentage points"}, "heat of reaction": {"bar": "missed, with an error in a change of 11 kJ for each mole of atoms, against a bar of 8 and 27 for predicting no change", "least_change_taken_as_resolved": "11.1 kJ/mol of atoms"}}}, "warnings": "The compound is in the lowest of the ordered structures that were tried, which isn't always the one that is known, and it may form only when hot or under pressure. Most measured compounds of Cu, Ni, Fe and Co give out more heat than is calculated, so a positive heat needn't mean that one doesn't form. The rivals are the elements and a list of binary compounds, calculated in the same way, with no solid solutions or ternary compounds. Phonons aren't tested.", "volume_change_on_forming_from_the_solid_elements_percent": -4.71, "heat_of_formation_kJ_per_mole_of_atoms": -10.97, "energy_above_its_rivals_kJ_per_mole_of_atoms": 1.81, "rivals_lowest_mixture_by_shares_of_the_atoms": {"Ag": 0.067, "Bi": 0.067, "Au10In3": 0.385, "Au7In3": 0.481}, "largest_move_of_an_atom_on_relaxing_angstrom": 0.85, "largest_strain_of_the_cells_shape_percent": 1.8, "passes_the_test_of_stability": false, "test_of_stability": "On relaxing, no atom moves by over 0.6 Å and the cell's shape strains by at most 12%. The crystal also lies at most 5 kJ for each mole of atoms above its rivals, or, if the compound without additives already lies above its own rivals, at most 5 kJ more than that.", "volume_cubic_angstrom_per_atom": 19.866, "density_g_per_cm3": 14.432, "structure_before_relaxing": {"cell_angstrom": [[8.7749, 0.0, 0.0], [0.0, 12.5966, 0.0], [0.0, -6.2983, 10.909]], "symbols": ["Au", "Ag", "Au", "Au", "Ag", "Ag", "Au", "Au", "Au", "Au", "Au", "Au", "Ag", "Au", "Au", "Au", "Au", "Au", "Au", "Au", "Au", "Au", "Au", "Au", "Au", "Au", "Au", "Au", "Au", "Au", "Au", "Au", "Au", "Au", "Au", "Au", "Au", "Au", "Au", "Au", "Au", "Au", "In", "In", "In", "In", "In", "In", "Bi", "Bi", "In", "In", "In", "In", "Bi", "Bi", "In", "In", "In", "In"], "fractional_positions": [[0.0, 0.0, 0.0], [0.5, 0.0, 0.0], [0.175, 0.33333, 0.66667], [0.825, 0.66667, 0.33333], [0.688, 0.33333, 0.66667], [0.312, 0.66667, 0.33333], [0.425, 0.013, 0.233], [0.575, 0.987, 0.767], [0.425, 0.767, 0.78], [0.575, 0.233, 0.22], [0.425, 0.22, 0.987], [0.575, 0.78, 0.013], [0.083, 0.037, 0.244], [0.917, 0.963, 0.756], [0.083, 0.756, 0.793], [0.917, 0.244, 0.207], [0.083, 0.207, 0.963], [0.917, 0.793, 0.037], [0.629, 0.087, 0.445], [0.371, 0.913, 0.555], [0.629, 0.555, 0.642], [0.371, 0.445, 0.358], [0.629, 0.358, 0.913], [0.371, 0.642, 0.087], [0.294, 0.108, 0.471], [0.706, 0.892, 0.529], [0.294, 0.529, 0.637], [0.706, 0.471, 0.363], [0.294, 0.363, 0.892], [0.706, 0.637, 0.108], [0.126, 0.108, 0.686], [0.874, 0.892, 0.314], [0.126, 0.314, 0.422], [0.874, 0.686, 0.578], [0.126, 0.578, 0.892], [0.874, 0.422, 0.108], [0.794, 0.139, 0.704], [0.206, 0.861, 0.296], [0.794, 0.296, 0.435], [0.206, 0.704, 0.565], [0.794, 0.565, 0.861], [0.206, 0.435, 0.139], [0.754, 0.022, 0.186], [0.246, 0.978, 0.814], [0.754, 0.814, 0.836], [0.246, 0.186, 0.164], [0.754, 0.164, 0.978], [0.246, 0.836, 0.022], [0.956, 0.14, 0.498], [0.044, 0.86, 0.502], [0.956, 0.502, 0.642], [0.044, 0.498, 0.358], [0.956, 0.358, 0.86], [0.044, 0.642, 0.14], [0.457, 0.167, 0.694], [0.543, 0.833, 0.306], [0.457, 0.306, 0.473], [0.543, 0.694, 0.527], [0.457, 0.527, 0.833], [0.543, 0.473, 0.167]]}, "structure_after_relaxing": {"cell_angstrom": [[8.6029, -0.0631, 0.02], [-0.0913, 12.581, -0.0824], [0.0683, -6.363, 11.0552]], "symbols": ["Au", "Ag", "Au", "Au", "Ag", "Ag", "Au", "Au", "Au", "Au", "Au", "Au", "Ag", "Au", "Au", "Au", "Au", "Au", "Au", "Au", "Au", "Au", "Au", "Au", "Au", "Au", "Au", "Au", "Au", "Au", "Au", "Au", "Au", "Au", "Au", "Au", "Au", "Au", "Au", "Au", "Au", "Au", "In", "In", "In", "In", "In", "In", "Bi", "Bi", "In", "In", "In", "In", "Bi", "Bi", "In", "In", "In", "In"], "fractional_positions": [[0.04835, -0.00244, 0.00019], [0.49865, 0.00094, 0.00155], [0.17103, 0.33292, 0.66237], [0.82231, 0.6703, 0.34015], [0.68823, 0.33143, 0.67173], [0.3138, 0.66863, 0.32789], [0.4019, -0.00262, 0.2069], [0.58387, 1.0048, 0.79453], [0.42593, 0.78589, 0.77391], [0.57254, 0.21549, 0.22785], [0.4182, 0.22221, 0.99366], [0.57963, 0.78029, 0.00676], [0.07032, 0.02309, 0.22858], [0.91372, 0.98743, 0.79457], [0.08019, 0.7739, 0.77168], [0.91089, 0.21451, 0.20873], [0.07092, 0.2172, 0.9872], [0.92392, 0.79499, 0.01674], [0.5898, 0.1353, 0.42755], [0.41105, 0.86206, 0.57139], [0.62885, 0.55949, 0.67032], [0.37129, 0.43884, 0.33061], [0.63037, 0.34924, 0.90825], [0.3735, 0.65525, 0.09472], [0.26069, 0.13322, 0.43976], [0.74354, 0.8668, 0.56886], [0.28374, 0.55731, 0.68394], [0.71649, 0.44413, 0.31821], [0.29933, 0.33926, 0.87196], [0.70499, 0.66032, 0.12521], [0.10654, 0.13055, 0.71285], [0.89131, 0.86941, 0.29138], [0.12134, 0.32799, 0.41752], [0.87469, 0.65275, 0.5633], [0.12838, 0.56955, 0.89594], [0.87193, 0.43667, 0.10575], [0.77347, 0.13344, 0.70873], [0.22514, 0.86869, 0.29628], [0.79266, 0.32838, 0.45435], [0.20789, 0.66251, 0.53637], [0.79068, 0.55952, 0.87448], [0.21419, 0.44604, 0.12323], [0.74065, 0.001, 0.185], [0.25258, 0.99872, 0.81304], [0.75172, 0.80605, 0.82444], [0.25114, 0.19179, 0.17287], [0.7439, 0.18849, 1.00632], [0.25415, 0.81141, -0.01018], [0.92413, 0.12623, 0.49265], [0.07536, 0.87341, 0.51175], [0.96062, 0.50492, 0.6583], [0.04011, 0.48682, 0.33207], [0.9562, 0.35658, 0.86355], [0.0457, 0.64841, 0.13638], [0.44255, 0.12517, 0.6421], [0.55742, 0.87505, 0.3604], [0.44448, 0.35683, 0.49163], [0.55071, 0.64161, 0.51133], [0.46455, 0.51925, 0.84964], [0.53781, 0.48259, 0.15284]]}, "additives_sites": "One ordered arrangement, the lowest that the learned potential PET-MAD found on relaxing candidates. It also gave the starting volume.", "run_times": ["search of arrangements with the learned potential PET-MAD (60 atoms): 615 s on 16 vCPUs (AMD EPYC).", "r²SCAN relaxation of the cell (60 atoms): 5,118 s on 16 vCPUs (Intel Xeon).", "r²SCAN relaxation of the cell, 7 runs (60 atoms): 4,834 to 5,854 s each on 60 vCPUs (Intel Xeon).", "r²SCAN bands in the DFT code (60 atoms): 759 s on 60 vCPUs (Intel Xeon)."]}